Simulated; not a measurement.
{"formula": "Na3LiTe2", "space_group": "P-4m2", "property": "band gap", "method": {"name": "HSE06, without phonons or spin–orbit coupling, but for the values that name the coupling", "program": "dft", "known_error": "In our tests on 150 semiconductors to which it gave 1 to 4 eV, HSE06 missed the measured gap by 0.3 eV on average, and was up to about 1 eV too narrow in ionic ones."}, "notes": ["The change that spin–orbit coupling makes to the gap is from HSE06 made self-consistent with it.", "In our tests on 16 gaps under 4 eV, HSE06 with the coupling was 0.2 eV narrower than measured on average, and it can be 1 eV narrower in an ionic crystal."], "structure": {"cell": {"a": 5.006, "c": 7.081}, "sites": [["Na", "1a", 0, 0, 0], ["Na", "1b", 0.5, 0.5, 0], ["Na", "1c", 0.5, 0.5, 0.5], ["Li", "1d", 0, 0, 0.5], ["Te", "2g", 0, 0.5, 0.2623]], "relaxed_in": "r²SCAN+rVV10", "starting_structure": "a calculated one from the Open Quantum Materials Database"}, "values": {"band_gap_eV": 3.1, "gap_type": "direct", "valence_top_at": "Γ", "conduction_bottom_at": "Γ", "least_direct_gap_eV": 3.1, "band_gap_with_spin_orbit_eV": 2.84, "least_direct_gap_with_spin_orbit_eV": 2.84}, "ground_state": {"method": "r²SCAN+rVV10", "program": "dft", "energy_above_hull_meV_per_atom": 40, "band_gap_eV": 2.82, "band_gap_with_spin_orbit_eV": 2.59, "magnetic_order": "none"}, "run_times": {"this_property": ["HSE06 single point, 2 runs (6 atoms): 8 s (64 k-points) and 9 s (32 k-points) on 16 vCPUs (Intel Xeon).", "HSE06+SOC single point (6 atoms, 32 k-points): 25 s on 16 vCPUs (Intel Xeon).", "Together these used 11 vCPU-minutes."]}}